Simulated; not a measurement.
{"formula": "Sr2Pd3P3", "space_group": "Immm", "property": "surface energy and work function", "of": {"face": "(0 1 0)", "termination": "Sr2Pd3P3, with Sr2Pd3P3 at 2.12 Å beneath it as cut"}, "method": {"name": "r²SCAN on a slab", "program": "dft", "known_error": "In our r²SCAN tests, work functions were 0.2 eV too low on average and up to 0.7 (37 faces of 16 crystals), and five elements' mean surface energies within 21% of measurement; compounds' are untested."}, "notes": ["The surface stress is rough: in our test on one face of a metal, it went from 0.8 to 1.9 N/m with the mesh and the thickness.", "The cut breaks 19.4 Sr–P (3.18 to 3.28 Å), 11.1 Sr–Pd (3.14 to 3.25 Å), 5.5 Pd–P (2.52 to 2.53 Å) and 5.5 Pd–Pd (2.99 Å) bonds per nm², for the two new faces together.", "The slab is bare and stoichiometric. A learned potential (PET-OMat) chose its cut and starting positions, from which r²SCAN relaxed it. A reconstruction may have been missed, and no other thickness was tried.", "The remaining notes are on the crystal's structure and ground state.", "A measured crystal that otherwise matches it is reported with a distortion to a lower symmetry, which the calculated one lacks."], "values": {"surface_energy_J_per_m2": 1.19, "work_function_eV": 3.7, "tensile_surface_stress_averaged_over_directions_N_per_m": 1.1, "outer_atoms_move_out_from_slab_middle_A": {"P": {"least": -0.03, "greatest": 0.1}, "Pd": {"least": -0.32, "greatest": 0.23}, "Sr": {"least": -0.1, "greatest": 0.01}}}, "structure": {"cell": {"a": 4.201, "b": 4.242, "c": 34.35}, "sites": [["Sr", "4i", 0, 0, 0.1775], ["Sr", "4j", 0.5, 0, 0.0727], ["Pd", "2a", 0, 0, 0], ["Pd", "2c", 0.5, 0.5, 0], ["Pd", "4j", 0.5, 0, 0.2508], ["Pd", "4j", 0.5, 0, 0.3899], ["P", "4i", 0, 0, 0.2887], ["P", "4i", 0, 0, 0.3544], ["P", "4j", 0.5, 0, 0.46]], "relaxed_in": "r²SCAN", "starting_structure": "a calculated one from the Materials Project", "slab": {"atoms": 80, "thickness_A": 10.6, "surface_cell": {"a": 4.2, "b": 34.35, "gamma": 90.0}}}, "ground_state": {"method": "r²SCAN", "program": "dft", "energy_above_hull_meV_per_atom": 0, "magnetic_order": "none"}, "run_times": {"this_property": ["The learned potential PET-OMat, first guess at the structure, which DFT may not use (16 atoms): 10 s on 4 vCPUs (AMD EPYC).", "The learned potential PET-OMat, screening and relaxations of candidate slabs, 3 runs (at most 112 atoms): from 39 s (1 face) to 4.3 min (15 faces) on 16 vCPUs (AMD EPYC), summing to 5.8 min.", "r²SCAN relaxation in a fixed cell, 3 runs (cell with vacuum): from 2.2 min (64 atoms, 14 k-points, 8 steps) to 4.3 min (80 atoms, 18 k-points, 7 steps) on 16 vCPUs (AMD EPYC), summing to 10 min.", "r²SCAN single point, 6 runs: from 67 s (16 atoms, 806 k-points) to 2.7 min (80 atoms, 26 k-points, cell with vacuum) on 16 vCPUs (AMD EPYC), summing to 12 min.", "Together these used 7.5 vCPU-hours.", "These runs were for 3 cuts of its faces together."]}}